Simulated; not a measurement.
{"formula": "Ba2ScInO6", "space_group": "Fm-3m", "property": "relaxed structure and formation energy", "method": {"name": "r²SCAN", "program": "dft", "known_error": "On oxides and halides in our tests, it missed measured formation enthalpies by 0.07 eV per atom and volumes by 1% on average. Its competing phases and elements may have used any of our builds. Put on one zero, their energies agreed within 0.13 meV per atom in nine of ten, but about one magnetic run in fifty ended in another state."}, "notes": ["A learned potential took the relaxation's first steps, and DFT finished it. No distortion of lower symmetry was looked for, except any that an order of spins or orbitals brings, so the crystal may be unstable against one.", "The hull is built from a list of measured and predicted phases of these elements, in the same method. Most of those were relaxed by a learned potential and then loosely by DFT, which in a few left the potential's cell as it was.", "In our tests the cohesive energies of 22 transition metals missed by 0.4 eV per atom on average, and a compound carries its elements' errors in proportion.", "The states at the Fermi level are averaged over about 0.1 eV.", "The formation energy is relative to bcc Ba, hcp Sc (ferromagnetic in r²SCAN, unlike the real metal; the moments lower that metal by about 40 meV per Sc atom), tetragonal In and O₂ molecules.", "Our list of phases has no other structure of this formula, so none was compared.", "r²SCAN can give a metal moments that are too large, or that the real one lacks, and can choose the wrong order."], "caution": "Some of these results are doubtful; see the notes after them.", "values": {"formation_energy_eV_per_atom": -2.529, "energy_above_hull_meV_per_atom": 118, "cohesive_energy_eV_per_atom": 5.28, "band_gap_eV": 0.0, "states_at_fermi_level_per_eV_per_atom": 0.6, "unenhanced_sommerfeld_coefficient_mJ_per_K2_per_mol_of_atoms": 1.42, "density_g_per_cm3": 5.92, "volume_Å3_per_atom": 14.87, "magnetic_order": "ferromagnetic", "kind_of_order_is_decided_in_this_method": true, "net_moment_μB_per_formula_unit": 2.0, "dimensions_of_bonding": 3, "is_polar": false, "nearest_neighbours_Å": {"Sc–O": 2.07, "In–O": 2.13, "Ba–O": 2.97}, "neighbours": {"Ba": "12 O at 2.97 Å [BaO₁₂ cuboctahedron]", "Sc": "6 O at 2.07 Å [ScO₆ octahedron]", "In": "6 O at 2.13 Å [InO₆ octahedron]", "O": "1 Sc at 2.07 Å, 1 In at 2.13 Å (Sc–O–In 180°) and 4 Ba at 2.97 Å"}, "shortest_distances_of_other_pairs_Å": {"Ba–Sc": 3.64, "Ba–In": 3.64}, "lowest_mixture_of_other_formulas": [{"formula": "BaIn2O4", "space_group": "P2_1/m", "share_of_atoms": 0.35, "formation_energy_eV_per_atom": -2.17, "structure_is_from": "OQMD"}, {"formula": "BaSc2O4", "space_group": "C2/c", "share_of_atoms": 0.35, "formation_energy_eV_per_atom": -3.602, "structure_is_from": "the Materials Project"}, {"formula": "BaO2", "space_group": "I4/mmm", "share_of_atoms": 0.3, "formation_energy_eV_per_atom": -2.087, "structure_is_from": "the Materials Project"}], "energy_above_that_mixture_meV_per_atom": 118}, "structure": {"cell": {"a": 8.411}, "sites": [["Ba", "8c", 0.25, 0.25, 0.25], ["Sc", "4a", 0, 0, 0], ["In", "4b", 0.5, 0.5, 0.5], ["O", "24e", 0.2466, 0, 0]], "relaxed_in": "r²SCAN", "before_relaxation": {"source": "a calculated one from the Alexandria database", "space_group": "Fm-3m", "cell": {"a": 8.515}, "sites": [["Ba", "8c", 0.25, 0.25, 0.25], ["Sc", "4a", 0, 0, 0], ["In", "4b", 0.5, 0.5, 0.5], ["O", "24e", 0.2459, 0, 0]]}}, "notes_on_the_results": {"notes": ["Through its 12 O, Ba shares faces with 6 Ba, 4 Sc and 4 In, and corners with 12 Ba. Through its 6 O, Sc shares faces with 8 Ba, and corners with 6 In. Through its 6 O, In shares faces with 8 Ba, and corners with 6 Sc.", "The crystal's carriers and moments are those of holes in its anions' p bands. A functional without exact exchange spreads such holes too far, and so can a hybrid on the same symmetric structure. A real crystal would probably trap them, on single anions or in bonds between two, and not be a magnetic metal."]}, "run_times": {"relaxation_and_ground_state": ["The learned potential PET-MAD, first guess at the structure, which DFT may not use (10 atoms): 11 s on 4 vCPUs (AMD EPYC).", "r²SCAN single point, 11 runs: from 5 s (10 atoms, 5×5×5 k-mesh, light settings) to 18 s (10 atoms, 864 k-points, spin-polarised) on 4 vCPUs (AMD EPYC), summing to 2.1 min.", "r²SCAN single point, 2 runs (20 atoms, 432 k-points, spin-polarised): 14 to 19 s each on 16 vCPUs (AMD EPYC).", "r²SCAN relaxation, 3 runs (spin-polarised): from 9 s (10 atoms, 7×7×7 k-mesh, 5 steps) to 24 s (20 atoms, 432 k-points, 4 steps) on 16 vCPUs (AMD EPYC), summing to 52 s.", "r²SCAN single point, 2 runs (20 atoms, 64 k-points, spin-polarised, light settings): 21 to 30 s each on 4 vCPUs (AMD EPYC).", "r²SCAN single point (20 atoms, 64 k-points, spin-polarised, light settings): 16 s on 16 vCPUs (AMD EPYC).", "r²SCAN single point with band energies (10 atoms, 864 k-points, bands at 68 k-points, spin-polarised): 13 s on 16 vCPUs (AMD EPYC).", "r²SCAN single point with band energies (10 atoms, 864 k-points, bands at 16 k-points, spin-polarised): 16 s on 4 vCPUs (AMD EPYC).", "Together these used 44 vCPU-minutes."]}}